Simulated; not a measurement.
{"formula": "Ba3GaAlGe2", "space_group": "Imm2", "property": "electric field gradients and quadrupole couplings", "method": {"name": "r²SCAN", "program": "dft", "known_error": "In our tests on 74 crystals, 83 quadrupole couplings of various elements lay typically 10% from the measured ones, and within 25% four times in five, though small ones can be far off."}, "notes": ["The gradients are for atoms at rest. Vzz is the tensor's principal value of largest size. A coupling is the size of eQVzz/h, for the isotope's tabulated quadrupole moment Q (Stone, IAEA, INDC(NDS)-0833, 2021). A site's number counts its element's sites in the structure's order."], "caution": "Some of these results are doubtful; see the notes after them.", "structure": {"cell": {"a": 4.34, "b": 5.131, "c": 19.885}, "sites": [["Ba", "2a", 0, 0, 0], ["Ba", "2a", 0, 0, 0.3659], ["Ba", "2b", 0, 0.5, 0.6796], ["Ga", "2b", 0, 0.5, 0.1189], ["Al", "2b", 0, 0.5, 0.2452], ["Ge", "2a", 0, 0, 0.5472], ["Ge", "2a", 0, 0, 0.8156]], "relaxed_in": "r²SCAN", "starting_structure": "a calculated one from the Open Quantum Materials Database"}, "values": {"sites": {"Ba1": {"Vzz_1e21_V_per_m2": -2.13, "asymmetry": 0.93, "isotope": "137Ba", "quadrupole_coupling_size_MHz": 12.2, "highest_NQR_line_MHz": 6.9}, "Ba2": {"Vzz_1e21_V_per_m2": -1.84, "asymmetry": 0.96, "isotope": "137Ba", "quadrupole_coupling_size_MHz": 10.5, "highest_NQR_line_MHz": 6.0}, "Ba3": {"Vzz_1e21_V_per_m2": 5.58, "asymmetry": 0.27, "isotope": "137Ba", "quadrupole_coupling_size_MHz": 31.8, "highest_NQR_line_MHz": 16.1}, "Ga": {"Vzz_1e21_V_per_m2": -3.43, "asymmetry": 0.01, "isotope": "69Ga", "quadrupole_coupling_size_MHz": 14.2, "highest_NQR_line_MHz": 7.09}, "Al": {"Vzz_1e21_V_per_m2": -0.88, "asymmetry": 0.64, "Vzz_axis": "along c (towards a neighbouring Ga)", "isotope": "27Al", "quadrupole_coupling_size_MHz": 3.12, "highest_NQR_line_MHz": 0.877}, "Ge1": {"Vzz_1e21_V_per_m2": 5.5, "asymmetry": 0.98, "isotope": "73Ge", "quadrupole_coupling_size_MHz": 26.1, "highest_NQR_line_MHz": 3.99}, "Ge2": {"Vzz_1e21_V_per_m2": 2.34, "asymmetry": 0.89, "isotope": "73Ge", "quadrupole_coupling_size_MHz": 11.1, "highest_NQR_line_MHz": 1.73}}}, "ground_state": {"method": "r²SCAN", "program": "dft", "energy_above_hull_meV_per_atom": 0, "magnetic_order": "none"}, "notes_on_the_results": {"notes": ["By Löwdin's projections, Al's p orbital along the axis of Vzz holds 0.71 electrons, and the two across it 0.70 each on average. These counts move charge from anions to cations, so they compare only between sites with like neighbours, and to about 0.03 electron. In our tests an imbalance of under 0.2 electron followed the gradient poorly.", "At Ba1, Ba2, Ba3, Ga, Ge1 and Ge2, a coarser mesh of k-points may change the gradient by up to a quarter, or by 0.04 × 10²¹ V/m² where it is small.", "Where the asymmetry is near 1, Vzz's sign and axis say little."]}, "run_times": {"this_property": ["r²SCAN single point with electric field gradients, 2 runs (7 atoms): 18 s (1,125 k-points) and 30 s (2,160 k-points) on 16 vCPUs (AMD EPYC).", "r²SCAN single point (7 atoms, 480 k-points): 44 s on 4 vCPUs (AMD EPYC).", "Together these used 16 vCPU-minutes."]}}